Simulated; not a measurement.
{"formula": "ZrAuSn2", "space_group": "P4/mmm", "property": "electric field gradients and quadrupole couplings", "method": {"name": "r²SCAN", "program": "dft", "known_error": "These runs use's own PAW data, which differ from the ground state's."}, "notes": ["The gradients are for atoms at rest. Vzz is the tensor's principal value of largest size. A coupling is the size of eQVzz/h, for the isotope's tabulated quadrupole moment Q (Stone, IAEA, INDC(NDS)-0833, 2021).", "Spin–orbit coupling is left out, which can move the gradients at and beside Au and Sn. In our tests it moved some heavy elements' by next to nothing, and Bi's in Bi₂Se₃ by over half.", "The remaining notes are on the crystal's structure and ground state.", "r²SCAN puts grey tin, the reference for Sn, about 0.1 eV per atom too far below white tin, the metal (against the real difference in Mehl et al., arXiv:2010.07168). So a metal's formation energy can be about 0.1 eV too high for each Sn atom, as our fit to measured intermetallics also finds, with a wide scatter. That changes its energy above the hull only where elemental Sn is a competing phase."], "caution": "Some of these results are doubtful; see the notes after them.", "values": {"sites": {"Zr": {"Vzz_1e21_V_per_m2": -0.22, "asymmetry": 0.0, "isotope": "91Zr", "quadrupole_coupling_size_MHz": 0.923, "highest_NQR_line_MHz": 0.277}, "Au": {"Vzz_1e21_V_per_m2": 13.8, "asymmetry": 0.0, "Vzz_axis": "along c", "isotope": "197Au", "quadrupole_coupling_size_MHz": 183, "highest_NQR_line_MHz": 91.5}, "Sn": {"Vzz_1e21_V_per_m2": 21.7, "asymmetry": 0.03}}}, "structure": {"cell": {"a": 4.578, "c": 4.056}, "sites": [["Zr", "1a", 0, 0, 0], ["Au", "1c", 0.5, 0.5, 0], ["Sn", "2e", 0, 0.5, 0.5]], "relaxed_in": "r²SCAN", "starting_structure": "a calculated one from the Alexandria database"}, "ground_state": {"method": "r²SCAN", "program": "dft", "energy_above_hull_meV_per_atom": 129, "magnetic_order": "none"}, "notes_on_the_results": {"notes": ["By Löwdin's projections in the DFT code, Au's d orbitals hold 9.65 electrons, and dxy + dx²−y² − (dxz + dyz)/2 − dz² is −0.03, with z along the axis of Vzz. These counts move charge from anions to cations, so they compare only between sites with like neighbours, and to about 0.03 electron. A positive imbalance makes Vzz more positive, but uneven p orbitals, which aren't counted, often outweigh it.", "The gradient at Au is less sure than the known error says. Those of linear gold(I) were 11 to 38% too small, and those of square-planar gold(III) up to 1.9 mm/s off, most of all where the measured one is near zero.", "At Zr and Sn, a coarser mesh of k-points may change the gradient by up to a quarter, or by 0.04 × 10²¹ V/m² where it is small."]}, "run_times": {"this_property": ["r²SCAN single point with electric field gradients (4 atoms, 11,560 k-points): 57 s on 4 vCPUs (Intel Xeon).", "r²SCAN single point with electric field gradients on a coarser k-mesh as a check (4 atoms, 4,536 k-points): 53 s on 4 vCPUs (Intel Xeon).", "r²SCAN single point (4 atoms, 2,592 k-points): 46 s on 4 vCPUs (Intel Xeon).", "Together these used 10 vCPU-minutes."]}}